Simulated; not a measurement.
{"formula": "Cs2NiCrSe4", "space_group": "C2/c", "property": "electric field gradients and quadrupole couplings", "method": {"name": "r²SCAN+rVV10", "program": "our DFT code", "known_error": "In our tests on 74 crystals, none a known magnet or with a U, 83 quadrupole couplings lay typically 10% from the measured ones, but small ones can be far off, and in four salts with nearly degenerate d orbitals Fe's Mössbauer splittings were mostly 1.6 to 3 times too large."}, "notes": ["The gradients are for atoms at rest. Vzz is the tensor's principal value of largest size. A coupling is the size of eQVzz/h, for the isotope's tabulated quadrupole moment Q (Stone, IAEA, INDC(NDS)-0833, 2021). A site's number counts its element's sites in the structure's order.", "The gradient at Ni is less sure than the known error says. In our repeats of gradients over 0.3 × 10²¹ V/m² that passed our other checks, our DFT code's and VASP's sizes differed by over a quarter at 17 of 48 sites of Ni and 12 of 44 of Ir, against 4% of all others.", "The gradients are those of the magnetic state, whose order, uneven filling of the orbitals or slight distortion can give a site a gradient or an asymmetry that the structure's symmetry forbids. Where it makes a site's atoms differ, the largest is given. An NQR line leaves out the hyperfine field of that order, which would split it.", "The remaining notes are on the crystal's structure and ground state.", "r²SCAN's large moments can open a gap in a chalcogenide or pnictide of Fe, Co or Ni that is really a metal, as FeSe is, though a real gap may also be over twice as wide.", "r²SCAN+rVV10 can choose the wrong magnetic order, or give one to a crystal that really has none."], "structure": {"cell": {"a": 14.713, "b": 5.518, "c": 13.432, "beta": 117.16}, "sites": [["Cs", "8f", 0.1808, 0.2461, 0.0993], ["Ni", "4e", 0, 0.0114, 0.25], ["Cr", "4e", 0, 0.498, 0.25], ["Se", "8f", 0.0576, 0.2556, 0.6535], ["Se", "8f", 0.1329, 0.2576, 0.3724]], "relaxed_in": "r²SCAN+rVV10", "starting_structure": "a calculated one from the Alexandria database"}, "values": {"sites": {"Cs": {"Vzz_1e21_V_per_m2": 5.75, "asymmetry": 0.57, "isotope": "133Cs", "quadrupole_coupling_size_MHz": 0.477, "highest_NQR_line_MHz": 0.099}, "Ni": {"Vzz_1e21_V_per_m2": -9.63, "asymmetry": 0.03, "isotope": "61Ni", "quadrupole_coupling_size_MHz": 37.7, "highest_NQR_line_MHz": 18.9}, "Cr": {"Vzz_1e21_V_per_m2": -4.51, "asymmetry": 0.34, "Vzz_axis": "at 89° to its shortest bond (to Se)", "isotope": "53Cr", "quadrupole_coupling_size_MHz": 16.4, "highest_NQR_line_MHz": 8.34}, "Se1": {"Vzz_1e21_V_per_m2": -19.5, "asymmetry": 0.5}, "Se2": {"Vzz_1e21_V_per_m2": -9.04, "asymmetry": 0.79}}}, "ground_state": {"method": "r²SCAN+rVV10", "program": "our DFT code", "energy_above_hull_meV_per_atom": 61, "magnetic_order": "antiferromagnetic"}, "notes_on_the_results": {"notes": ["By Löwdin's projections, Cr's d orbitals hold 4.95 electrons, and dxy + dx²−y² − (dxz + dyz)/2 − dz² is −0.24, with z along the axis of Vzz. These counts move charge from anions to cations, so they compare only between sites with like neighbours, and to about 0.03 electron. A positive imbalance makes Vzz more positive, but uneven p orbitals, which aren't counted, often outweigh it.", "The remaining notes are on the crystal's structure and ground state.", "The crystal's relaxation began in space group Fddd with 16 atoms in the primitive cell, and didn't keep that symmetry."]}, "run_times": {"this_property": ["Our DFT code, r²SCAN+rVV10 single point with electric field gradients, 3 runs (32 atoms, 120 k-points, spin-polarised): 11 to 97 min each on 16 vCPUs (Intel Xeon), summing to 3.2 h.", "Our DFT code, r²SCAN+rVV10 single point, 2 runs (32 atoms, 120 k-points, spin-polarised): 14 to 61 min each on 16 vCPUs (Intel Xeon).", "Together these used 72 vCPU-hours."]}}